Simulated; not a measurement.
{"formula": "La2Pd4Zn3", "space_group": "Cmce", "property": "optical response and colour of a metal", "method": {"name": "r²SCAN", "program": "dft", "known_error": "In our tests on 21 metals, its reflectance near 633 nm missed the measured one by 4 percentage points in the median, but by 19 to 28 in copper, TiN and AuAl₂, and in an earlier test by 38 in VN."}, "notes": ["The spectrum is that of independent particles, without local fields or spin–orbit coupling. The free electrons' damping isn't calculated, but taken as 0.1 eV. The transitions between bands are smeared by 0.1 eV, and their lifetimes, which would smooth peaks and dips, are left out.", "A reflectance is a flat surface's at normal incidence, and the colour is that of its mirror reflection in daylight. They and ε are means over polarisations. The film is free-standing and has that mean ε, and the sunlight is AM1.5G. The sphere is far smaller than the wavelength, and a value for a range is a mean over photon energy.", "r²SCAN misplaces the f levels of La, so the transitions from or to them are unreliable.", "The lowest plasmon is taken as the first energy at which ε₁ rises through zero with an ε₂ under 2, or under 5 if that zero is sharp. The strongest peak of energy loss can lie far higher. Over 8 eV ε₁ often grazes zero, so the plasmon can be many eV wide, and another zero could have counted. Its energy hasn't been tested against measurement."], "values": {"unscreened_plasma_energy_of_free_electrons_eV": 2.77, "least_unscreened_plasma_energy_over_polarisations_eV": 2.46, "polarisation_of_plasmon_and_onset": "along b", "lowest_plasmon_eV": 10.56, "interband_onset_eV": null, "reflectance_percent": {"450 nm": 47, "550 nm": 50, "633 nm": 53, "650 nm": 54}, "permittivity_at_633_nm": {"ε1": -1.5, "ε2": 17}, "interband_ε2": {"0.5 eV": 76, "0.75 eV": 59, "1 eV": 39, "1.25 eV": 29, "1.5 eV": 21, "2 eV": 17, "3 eV": 13, "5 eV": 7.3}, "plasmonic_quality_−ε1/ε2_at_633_nm": 0.09, "colour_CIELAB": {"L*": 76, "a*": 2, "b*": 3, "C*": 4}, "sunlight_absorbed_by_an_opaque_piece_percent": 42, "daylight_through_a_10_nm_film_percent": 29, "width_of_hyperbolic_range_eV": 0.0, "absorption_of_a_small_sphere_in_water_um2_per_um3": {"400 to 700 nm": 17, "700 to 1350 nm": 5.9}, "mean_interband_ε2_from_800_to_2500_nm": 43}, "structure": {"cell": {"a": 5.629, "b": 15.951, "c": 7.577}, "sites": [["La", "8f", 0, 0.1145, 0.4242], ["Pd", "8e", 0.25, 0.4356, 0.25], ["Pd", "8f", 0, 0.177, 0.0199], ["Zn", "4a", 0, 0, 0], ["Zn", "8e", 0.25, 0.2719, 0.25]], "relaxed_in": "r²SCAN", "starting_structure": "a calculated one from the Alexandria database"}, "ground_state": {"method": "r²SCAN", "program": "dft", "energy_above_hull_meV_per_atom": 6, "magnetic_order": "none"}, "notes_on_the_results": {"notes": ["The free electrons' plasma energy is 2.77 eV (2.5 along a, 2.9 along b and 2.9 along c). The plasmon is given for light polarised along b, where the crystal conducts best. That polarisation's ε₁ first rises through zero at 2.67 eV, but with an ε₂ of 12 that is too damped to count as a plasmon. The lowest zero that is sharp, or has little loss, is the plasmon at 10.56 eV.", "For light polarised along b, the ε₂ of the transitions between bands is already over 1 at 0.3 eV, the lowest energy that is looked at, so no onset is given. A clear window, in which it stays under 1 just above the plasmon, is looked for only where the plasmon lies under 5 eV.", "At 633 nm, depending on the polarisation, it reflects 54% along a, 54% along b and 52% along c, a contrast of 3 points by the unrounded values.", "The absorption of a small sphere of it in water has no strong, clear peak between 0.5 and 5 eV, but rises to 71 μm² per μm³ by 5 eV. The sphere's plasmon needs ε₁ near −3.5 and a small ε₂.", "From 2.29 eV to 3.17 eV, ε₁ is negative for one polarisation and positive for another, and that is the widest of several such stretches. But to count as hyperbolic it has to be larger in size than ε₂ in both, and no such range is 0.05 eV wide. Within that stretch it comes nearest at 2.85 eV, where ε is −1.9 + 14i along a, 0.28 + 12i along b and 2.2 + 16i along c."]}, "run_times": {"this_property": ["r²SCAN single point with independent-particle optics (18 atoms, 200 k-points, 100-point k-mesh for the optics, 319 bands, k·p interpolation between the k-points): 95 s on 16 vCPUs (AMD EPYC)."]}}